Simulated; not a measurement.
{"film": "amorphous InGaZnO₄ of low density (5.24 g/cm³)", "defect": "two H in an oxygen vacancy", "method": "Plane-wave PAW DFT in VASP 6.6.1, with the potentials In_d, Ga_d_GW, Zn, O and H, at 450 eV, in a periodic amorphous cell of about 72 metal atoms, made self-consistent at the one k-point (¼, ¼, ¼). Each run begins with a rough one in PBEsol, which in a charged cell gives a BRMIX warning, as it starts from neutral atoms. Every run is a single point at a structure that r²SCAN relaxed in our DFT code, in a cell that a learned potential had quenched. A defect's structure is a minimum from a search about one site. It needn't be the lowest there, nor its charge the stable one. The cell has one defect for about 100 O, and a uniform background cancels any charge. Its O are matched to the perfect film's by the least movement, which also names any vacant site, and a distance from the defect is from the nearest of that site and its H. r²SCAN and LAK are meta-GGAs, and HSE06 is a screened hybrid. A quadrupole coupling, as NMR sees it, is C_Q = eQV_zz/h, where V_zz is the largest principal value in size of the electric field gradient at the nucleus, with the atoms at rest and no spin. η is that tensor's asymmetry, from 0 to 1, and near 1 the sign of C_Q means little. Q is 2.85783 for ²H, −25.58 for ¹⁷O, 772 for ¹¹⁵In, 107 for ⁷¹Ga and 122 for ⁶⁷Zn, in mb (Pyykkö, Mol. Phys. 116, 1328, 2018), the last good to 8%. The cores are frozen, so their polarisation is left out. The atoms described are any H, any hydroxyl's O, the nearest metal to any H on metal and, where electrons are trapped, the nearby metal or pair of metals whose spheres gain most s electrons in r²SCAN. Beside an H, those must also match the metals that hold the electrons in our DFT code. If that leaves no O or no metal, the most changed one is added, which is that within 4 Å whose 1s level the defect moves most, up or down. In, Ga and Zn count as bonded to O within 2.65, 2.35 and 2.5 Å, and to H within 2.45, 2.2 and 2.25, and H to O within 1.3.", "film's_making": "The film is modelled by 8 cubic, periodic and stoichiometric cells of 168 atoms, with no surface and no hydrogen of their own. A learned potential cooled each from a melt, at 10 K/ps from 1,900 to 700 K, in a swollen box that it then released, which left it less dense, with wider voids. r²SCAN relaxed the cells to zero pressure, though a cube keeps a shear stress of about 1 GPa, and aged them: it put a vacancy (neutral, and +2) or a proton at each O, or a hydride beside each metal atom, relaxed, undid that and relaxed again, and kept any form that was over 0.04 eV lower with no O–O or metal–metal bond. A wider search can still find lower ones. A sputtered or ALD film isn't made so, and its structure may differ.", "known_errors": "Against PySCF's r²SCAN with all electrons in 11 small molecules, the gradients at In, Ga and Zn were on average 10 to 12% too small with the usual potentials, and 2 to 4% with semicore ones, which free the next s and p shells. With either they were about 4% too small at O, and 3% too large at H. In four cells of amorphous InGaZnO₄, semicore potentials raised In's by 10%, Ga's by 9% and Zn's by 4%. No value here is corrected for that. In five defects' cells with the usual potentials, a cutoff of 600 eV or four k-points moved an element's in r²SCAN by under 1% on average. No larger cell was tried, and no second code has repeated a film.", "lab_check": "Against seven measured couplings of Zn, Ga and O in crystalline oxides and hydroxides, r²SCAN's median miss was 20%, which misses our bar of 15%, LAK's 20% and HSE06's 18%. r²SCAN's were 20 to 26% too small at three Ga, 43% at the one Zn, and up to 17% too large at three O. With semicore potentials, which we tried afterwards, its median miss was 18%. We found none at In or H, or in a film.", "series": "Quadrupole couplings: pairs of H in oxygen vacancies in amorphous InGaZnO₄ of low density (5.24 g/cm³)", "cell": {"name": "cell 1, site 110", "atoms_with_no_defect": "In24 Ga24 Zn24 O96", "side_Å": 13.43, "film's_density_g/cm³": 5.24}, "charge": "0", "hydrogen_is": "two H on metals", "metals_about_the_vacant_site_in_the_perfect_film": "InGaZn", "atoms_within_4_Å_of_the_defect_or_described_below,_by_their_numbers_in_this_cell,_xyz_in_Å": "the vacant site: 0.26 0.41 -0.09; H 167: 0.00 0.00 0.00; H 168: 1.77 0.87 -1.72; Zn 63: 0.44 0.04 -1.85; Ga 29: 1.17 -0.40 1.03; In 2: 3.33 1.97 -0.52; O 164: 3.33 2.95 -2.40; In 14: 0.19 2.92 0.95; O 107: 0.30 1.47 2.43; Zn 71: -2.38 1.34 -0.11; O 126: 2.59 0.83 1.31; O 120: -1.17 2.74 -0.54; O 155: 4.37 0.20 -0.95; O 138: 0.46 -1.31 2.44; O 149: 2.25 -1.79 0.32; O 142: 0.55 -1.97 -2.09; O 143: -2.87 -0.46 -0.73; O 100: 1.75 3.50 -0.24; O 147: -1.11 0.39 -2.91; O 72: -2.42 0.92 1.81; Zn 69: 3.52 2.19 -4.07; Ga 36: 4.50 -0.62 -2.59; In 16: -1.02 -0.11 3.24; O 82: 4.25 0.45 -4.06; O 148: 3.36 -2.13 -2.38; Ga 34: 1.99 -2.70 -1.23; Zn 66: 2.25 4.43 -1.92; In 17: -3.43 -1.07 1.18; Zn 67: -2.50 -0.98 -2.68; Ga 31: 2.04 1.98 3.07; In 10: 4.12 -0.98 0.90", "nuclei": [{"nucleus": "²H of atom 167", "is": "an H on metal", "neighbours_(and_how_many_O_each_metal_has)": "Ga at 1.61 Å (3 O), Zn at 1.91 Å (2 O); nearest O at 2.81 and 2.85 Å", "C_Q_MHz": {"r²SCAN": 0.064, "LAK": 0.066, "HSE06": 0.065}, "η": {"r²SCAN": 0.32, "LAK": 0.33, "HSE06": 0.34}}, {"nucleus": "²H of atom 168", "is": "an H on metal", "neighbours_(and_how_many_O_each_metal_has)": "Zn at 1.57 Å (2 O), In at 2.26 Å (5 O); nearest O at 2.68 and 2.80 Å", "C_Q_MHz": {"r²SCAN": 0.075, "LAK": 0.078, "HSE06": 0.076}, "η": {"r²SCAN": 0.09, "LAK": 0.09, "HSE06": 0.09}}, {"nucleus": "¹⁷O of atom 143", "is": "the most changed O within 4 Å", "neighbours_(and_how_many_O_each_metal_has)": "Zn at 1.97 Å (4 O), Zn at 2.05 Å (4 O), In at 2.09 Å (5 O), Zn at 2.13 Å (4 O)", "from_the_defect_Å": 3.0, "in_the_perfect_film": "Zn at 2.05 Å (4 O), Zn at 2.05 Å (4 O), Zn at 2.05 Å (4 O), In at 2.07 Å (5 O)", "moved_from_there_Å": 0.3, "in_the_perfect_film_in_r²SCAN": {"C_Q_MHz": 2.63, "η": 0.54}, "C_Q_MHz": {"r²SCAN": 3.59, "LAK": 3.43, "HSE06": 3.66}, "η": {"r²SCAN": 0.89, "LAK": 0.82, "HSE06": 0.94}}, {"nucleus": "⁷¹Ga of atom 29", "is": "the nearest metal to an H on metal", "neighbours": "O at 1.83, 1.89 and 1.90 Å; H at 1.61 Å; nearest metal Zn at 3.01 Å", "from_the_defect_Å": 1.61, "in_the_perfect_film": "O at 1.81, 1.82, 1.86 and 1.89 Å; nearest metal In at 2.90 Å", "moved_from_there_Å": 0.21, "in_the_perfect_film_in_r²SCAN": {"C_Q_MHz": 14.0, "η": 0.82}, "C_Q_MHz": {"r²SCAN": 15.0, "LAK": 15.1, "HSE06": 15.4}, "η": {"r²SCAN": 0.16, "LAK": 0.17, "HSE06": 0.18}}, {"nucleus": "⁶⁷Zn of atom 63", "is": "the nearest metal to an H on metal", "neighbours": "O at 1.90 and 2.03 Å; H at 1.57 and 1.91 Å; nearest metal Ga at 3.01 Å", "from_the_defect_Å": 1.57, "in_the_perfect_film": "O at 1.90, 1.92, 2.03 and 2.05 Å; nearest metal In at 3.13 Å", "moved_from_there_Å": 1.47, "in_the_perfect_film_in_r²SCAN": {"C_Q_MHz": 25.3, "η": 0.68}, "C_Q_MHz": {"r²SCAN": -32.2, "LAK": 32.2, "HSE06": -33.5}, "η": {"r²SCAN": 1.0, "LAK": 0.99, "HSE06": 0.96}}], "other_atoms_within_4_Å": {"columns": "the atom (and its neighbours), its distance from the defect in Å, C_Q in MHz in the perfect film in r²SCAN, the same here in r²SCAN, LAK and HSE06, and η here in r²SCAN", "rows": ["In 2 (5 O and 1 H, was 5 O) 2.26 227 221 219 234 0.56", "O 164 (InZn2) 2.68 4.54 4.95 4.54 5.07 0.48", "In 14 (4 O) 2.72 272 500 490 532 0.30", "O 107 (In2Ga) 2.73 5.34 4.51 4.24 4.71 0.54", "Zn 71 (4 O) 2.74 30.6 30.3 30.8 31.0 0.74", "O 126 (In2Ga2, was In2Ga) 2.75 -2.93 2.32 2.26 2.36 0.78", "O 120 (In2Zn) 2.77 -5.28 -5.75 -5.33 -6.08 0.97", "O 155 (In2Ga) 2.80 5.05 5.13 4.73 5.34 0.56", "O 138 (InGaZn) 2.81 4.75 4.65 4.29 4.82 0.50", "O 149 (InGa2) 2.89 5.13 5.16 4.81 5.35 0.60", "O 142 (InGaZn) 2.92 5.52 4.75 4.37 4.88 0.65", "O 100 (In2Zn2) 3.01 -3.23 3.22 3.01 3.36 0.85", "O 147 (InZn2, was In2Zn2) 3.13 -3.23 3.89 3.68 4.07 0.68", "O 72 (In3Zn) 3.16 3.68 3.12 3.05 3.18 0.67", "Zn 69 (3 O) 3.21 52.5 52.1 53.2 53.0 0.19", "Ga 36 (4 O) 3.24 -11.2 -11.4 -11.5 -12.2 0.94", "In 16 (6 O) 3.40 186 201 198 211 0.76", "O 82 (Ga2Zn) 3.44 4.66 4.64 4.13 4.86 0.78", "O 148 (Ga3) 3.46 4.99 5.05 4.67 5.28 0.49", "Ga 34 (4 O) 3.57 -10.8 10.5 10.5 11.0 0.55", "Zn 66 (4 O) 3.60 36.0 40.2 40.8 40.6 0.56", "In 17 (5 O) 3.79 -231 265 261 282 0.45", "Zn 67 (4 O, was 3 O) 3.80 46.6 24.3 24.6 24.8 0.37", "Ga 31 (5 O, was 4 O) 3.95 -22.0 -24.2 -24.3 -25.2 0.61", "In 10 (6 O) 3.98 -106 -149 -149 -155 0.48"]}, "run_times": ["r²SCAN ground state, with core levels and field gradients, in VASP, 2 runs (168 to 169 atoms): 595 to 1,159 s each on 16 vCPUs (AMD EPYC).", "LAK ground state, with core levels and field gradients, in VASP (169 atoms): 1,010 s on 16 vCPUs (AMD EPYC).", "HSE06 ground state, with core levels and field gradients, in VASP (169 atoms): 3,154 s on 16 vCPUs (Intel Xeon)."]}